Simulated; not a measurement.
{"formula": "Eu2CoAl4Ge2", "space_group": "I4/mmm", "property": "electric field gradients and quadrupole couplings", "method": {"name": "r²SCAN", "program": "dft", "known_error": "In our tests on 74 crystals, none a known magnet or with a U, 83 quadrupole couplings lay typically 10% from the measured ones, but small ones can be far off, and in four salts with nearly degenerate d orbitals Fe's Mössbauer splittings were mostly 1.6 to 3 times too large."}, "notes": ["The gradients are for atoms at rest. Vzz is the tensor's principal value of largest size. A coupling is the size of eQVzz/h, for the isotope's tabulated quadrupole moment Q (Stone, IAEA, INDC(NDS)-0833, 2021).", "Spin–orbit coupling is left out, which can move the gradients at and beside Eu. In our tests it moved some heavy elements' by next to nothing, and Bi's in Bi₂Se₃ by over half.", "We haven't compared a gradient at Eu with measurement, so the known error doesn't cover it.", "The gradients are those of the magnetic state, whose order, uneven filling of the orbitals or slight distortion can give a site a gradient or an asymmetry that the structure's symmetry forbids. Where it makes a site's atoms differ, the largest is given. An NQR line leaves out the hyperfine field of that order, which would split it.", "The remaining notes are on the crystal's structure and ground state.", "r²SCAN puts Eu's filled 4f levels too high, which narrows the gap of a compound of divalent Eu or closes it, and its volume can be 5% too small. It also binds trivalent Eu too weakly, by about 0.6 eV for each Eu atom beyond its usual error, in our test against measurement.", "r²SCAN can choose the wrong magnetic order in a metal."], "caution": "Some of these results are doubtful; see the notes after them.", "values": {"sites": {"Eu": {"Vzz_1e21_V_per_m2": 4.87, "asymmetry": 0.0, "isotope": "151Eu", "quadrupole_coupling_size_MHz": 106, "highest_NQR_line_MHz": 31.9}, "Co": {"Vzz_1e21_V_per_m2": -0.43, "asymmetry": 0.0, "isotope": "59Co", "quadrupole_coupling_size_MHz": 4.32, "highest_NQR_line_MHz": 0.926}, "Al": {"Vzz_1e21_V_per_m2": 3.32, "asymmetry": 0.67, "Vzz_axis": "at right angles to c", "isotope": "27Al", "quadrupole_coupling_size_MHz": 11.8, "highest_NQR_line_MHz": 3.29}, "Ge": {"Vzz_1e21_V_per_m2": 0.87, "asymmetry": 0.0, "isotope": "73Ge", "quadrupole_coupling_size_MHz": 4.11, "highest_NQR_line_MHz": 0.685}}}, "structure": {"cell": {"a": 4.163, "c": 20.206}, "sites": [["Eu", "4e", 0, 0, 0.1847], ["Co", "2a", 0, 0, 0], ["Al", "8g", 0, 0.5, 0.0638], ["Ge", "4e", 0, 0, 0.3482]], "relaxed_in": "r²SCAN", "starting_structure": "a calculated one, made by putting other elements into a structure from the Materials Project or the Crystallography Open Database and relaxing it with the learned potential PET-OMat"}, "ground_state": {"method": "r²SCAN", "program": "dft", "energy_above_hull_meV_per_atom": 0, "magnetic_order": "antiferromagnetic"}, "notes_on_the_results": {"notes": ["By Löwdin's projections, Al's p orbital along the axis of Vzz holds 0.56 electrons, and the two across it 0.75 each on average. These counts move charge from anions to cations, so they compare only between sites with like neighbours, and to about 0.03 electron. In our tests an imbalance of under 0.2 electron followed the gradient poorly.", "At Eu, Co and Ge, a coarser mesh of k-points may change the gradient by up to a quarter, or by 0.04 × 10²¹ V/m² where it is small."]}, "run_times": {"this_property": ["r²SCAN single point with electric field gradients, 2 runs (18 atoms, spin-polarised): 33 s (288 k-points) and 50 s (512 k-points) on 16 vCPUs (Intel Xeon).", "r²SCAN single point (18 atoms, 288 k-points, spin-polarised): 27 s on 16 vCPUs (AMD EPYC).", "Together these used 29 vCPU-minutes."]}}